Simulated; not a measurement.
{"formula": "Fe5AlSi4", "space_group": "P4/mmm", "property": "relaxed structure and formation energy", "method": {"name": "r²SCAN", "program": "dft", "known_error": "On alloys and other crystals with few anions or none in our tests, it missed measured formation enthalpies by 0.05 eV per atom and volumes by 1.5% on average. Its competing phases and elements may have used one too. Put on one zero, their energies agreed within 0.13 meV per atom in nine of ten, but about one magnetic run in fifty ended in another state."}, "notes": ["A learned potential took the relaxation's first steps, and DFT finished it. No distortion of lower symmetry was looked for, except any that an order of spins or orbitals brings, so the crystal may be unstable against one.", "The hull is built from a list of measured and predicted phases of these elements, in the same method. Most of those were relaxed by a learned potential and then loosely by DFT, which in a few left the potential's cell as it was.", "In our tests the cohesive energies of 22 transition metals missed by 0.4 eV per atom on average, and a compound carries its elements' errors in proportion.", "The states at the Fermi level are averaged over about 0.1 eV.", "A label such as Fe1 counts that element's sites, in the structure's order.", "The formation energy is relative to ferromagnetic bcc Fe, fcc Al and diamond Si.", "Our list of phases has no other structure of this formula, so none was compared.", "r²SCAN puts the magnetic metals Cr, Fe and Co too low in energy beside many of their compounds, so one that has been made can seem unstable, most of all where that element is among its competing phases. In our tests, the formation energies of CoSb, Co₂P, Zr₂Co, HfCo₂, FeGe, FeSi and Cr₃Si lay about 0.1 to 0.2 eV per atom above measured ones, but those of Pt's alloys with Cr or Fe (CrPt₃, FePt, FePt₃ and Fe₃Pt) lay about as far below."], "values": {"formation_energy_eV_per_atom": -0.282, "energy_above_hull_meV_per_atom": 18, "cohesive_energy_eV_per_atom": 4.84, "band_gap_eV": 0.0, "states_at_fermi_level_per_eV_per_atom": 0.19, "unenhanced_sommerfeld_coefficient_mJ_per_K2_per_mol_of_atoms": 0.45, "density_g_per_cm3": 6.71, "volume_Å3_per_atom": 10.36, "magnetic_order": "none", "dimensions_of_bonding": 3, "is_polar": false, "nearest_neighbours_Å": {"Fe–Si": 2.31, "Fe–Al": 2.46}, "neighbours": {"Fe1": "8 Si at 2.37 Å and 6 Fe (2 at 2.69 and 4 at 2.74 Å)", "Fe2": "8 Si (4 at 2.35 and 4 at 2.41 Å) and 6 Fe (1 at 2.68, 1 at 2.69 and 4 at 2.74 Å)", "Fe3": "4 Si at 2.31 Å, 4 Al at 2.46 Å and 5 Fe (1 at 2.68 and 4 at 2.74 Å)", "Al": "8 Fe at 2.46 Å, 4 Al at 2.74 Å and 2 Si at 2.76 Å", "Si1": "8 Fe (4 at 2.35 and 4 at 2.37 Å) and 6 Si (5 at 2.74 and 1 at 2.76 Å)", "Si2": "8 Fe (4 at 2.31 and 4 at 2.41 Å), 5 Si (4 at 2.74 and 1 at 2.76 Å) and 1 Al at 2.76 Å"}, "lowest_mixture_of_other_formulas": [{"formula": "Fe6AlSi5", "space_group": "Immm", "share_of_atoms": 0.96, "formation_energy_eV_per_atom": -0.302, "structure_is_by_analogy": true}, {"formula": "Fe3Al4", "space_group": "C2/m", "share_of_atoms": 0.028, "formation_energy_eV_per_atom": -0.251, "structure_is_by_analogy": true}, {"formula": "Fe2Al", "space_group": "P-3m1", "share_of_atoms": 0.012, "formation_energy_eV_per_atom": -0.227, "structure_is_from": "Alexandria"}], "energy_above_that_mixture_meV_per_atom": 18}, "structure": {"cell": {"a": 2.743, "c": 13.763}, "sites": [["Fe", "1a", 0, 0, 0], ["Fe", "2g", 0, 0, 0.1958], ["Fe", "2g", 0, 0, 0.3905], ["Al", "1d", 0.5, 0.5, 0.5], ["Si", "2h", 0.5, 0.5, 0.0995], ["Si", "2h", 0.5, 0.5, 0.2997]], "relaxed_in": "r²SCAN", "before_relaxation": {"source": "a calculated one from the Alexandria database", "space_group": "P4/mmm", "cell": {"a": 2.771, "c": 13.926}, "sites": [["Fe", "1a", 0, 0, 0], ["Fe", "2g", 0, 0, 0.1959], ["Fe", "2g", 0, 0, 0.3906], ["Al", "1d", 0.5, 0.5, 0.5], ["Si", "2h", 0.5, 0.5, 0.0996], ["Si", "2h", 0.5, 0.5, 0.2994]]}}, "notes_on_the_results": {"notes": ["The relaxed crystal is itself among the listed phases, one from Alexandria.", "No lower state came from starting with parallel or opposed spins."]}, "run_times": {"relaxation_and_ground_state": ["The learned potential PET-OMat, first guess at the structure, which DFT may not use (10 atoms): 9 s on 4 vCPUs (AMD EPYC).", "r²SCAN single point, 15 runs (10 atoms): from 5 s (400 k-points, light settings) to 19 s (392 k-points, spin-polarised, light settings) on 4 vCPUs (AMD EPYC), summing to 3.2 min.", "r²SCAN single point, 7 runs (20 atoms, spin-polarised, light settings): from 7 s to 10 s (both of those: 200 k-points) on 16 vCPUs (AMD EPYC), summing to 54 s.", "r²SCAN relaxation (10 atoms, 392 k-points, 5 steps): 13 s on 4 vCPUs (AMD EPYC).", "r²SCAN relaxation, 4 runs (20 atoms, 243 k-points, spin-polarised): from 20 s (7 steps) to 23 s (8 steps) on 16 vCPUs (AMD EPYC), summing to 86 s.", "r²SCAN single point (20 atoms, 196 k-points, spin-polarised, light settings): 16 s on 16 vCPUs (AMD EPYC).", "r²SCAN single point with band energies (10 atoms, 392 k-points, bands at 213 k-points): 7 s on 16 vCPUs (AMD EPYC).", "Together these used 58 vCPU-minutes."]}}